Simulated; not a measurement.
{"step": "MoO2(acac)2* → MoO2(acac)* + acac*", "covered_by": "C2H5*, 6 in the cell, or 3.4 a nm²", "abbreviations": {"acac": "acetylacetonate, C5H7O2"}, "face": "Mo(110)", "about": "Part of a network of reactions for the thermal atomic layer deposition of Mo on itself. The slab was cut from the crystal at rev-vdW-DF2's lattice (a = 3.149 Å), and is 6.7 Å thick, with its lowest 50% of atoms held. In rev-vdW-DF2's tests of this slab with Cl, CO and an adatom, a finer k-mesh than the energies' moved an energy of adsorption by up to 0.03 eV (1.5%), a wider cell (where the site was the same) by 0.02 eV (0.8%), and more held layers by 0.02 eV (0.9%), where the percentages are of those energies' mean size. ", "method": "Plane-wave PAW DFT in our DFT code. rev-vdW-DF2 made the structures and vibrations, from starts that learned potentials proposed, and r²SCAN+rVV10, optB88-vdW and RPBE are single points on those structures. optB88-vdW is close kin to rev-vdW-DF2, so their agreement shows little. RPBE has no dispersion, so it binds large fragments too weakly, to the slab and to each other. A star marks what is adsorbed. Energies are electronic, with no zero-point energy unless they say so. PET-MAD ran with D3 dispersion. The slab is Mo100, with its lowest 50 atoms held, in a cell of 1.75 nm² by 27.5 Å, with a dipole correction. Its k-mesh is 2×2 shifted for structures and 3×3 for energies, which are extrapolated from a Gaussian smearing of 0.2 eV. Each energy had a search for lower electronic states. rev-vdW-DF2's also tested for a magnet, and the other methods have spin only where it found one. In a bond or a structure the slab's atoms are marked (s) and the layer's (l), and z is from the slab's highest atom under the layer alone. Atoms count as bonded within 1.22 times the sum of their covalent radii plus 0.1 Å, and hollows of different stacking aren't told apart. Wavenumbers are with the slab held still, so by the reduced mass the stretch of a bond to one of its atoms is too low, by up to about half where that atom is much the lighter. The layer is held still too, so the stretch of a heavy atom's bond to one of its light atoms can be several times too low. The layer's copies are spectators, and whatever the equation names is added to them. Every structure has that same count, which stay whole on the slab but are arranged anew, and its energy is taken against the layer alone, as its own search arranged it, which needn't be the lowest way. What is added can squeeze the spectators into the rest of a small cell, which can cost more than on a wide face at this coverage. Only a metal atom that is added, bare or in a complex, may bond to spectators, and not if one of its ligands is their like. Any other bond to one counts as another species, and so as another step. Whether such a layer would form, or last at a process's temperature, isn't tested here. Each reactant and product is at its lowest found, in a cell of its own with the whole layer. But MoO2(acac)2* was sought by landing the free molecule, so a lower form may lie behind a barrier. A path may pass through such a form, and the values still count from the given one.", "the_layer_alone_in_rev-vdW-DF2": {"copies_by_their_bonds": {"C to 1 Mo; C to 3 Mo; H to 1 Mo": 3, "C to 1 Mo; C to 3 Mo; H to 1 Mo (×2)": 2, "C to 1 Mo; C to 3 Mo; H to 1 Mo (×3)": 1}}, "search": "The learned potential PET-MAD began 32 scans, tried tops in 64 further arrangements of the spectators, and refined the lowest. Another search began from a low pose of MoO2(acac)2* that DFT had relaxed. DFT tried only the lowest few paths, and a lower one may exist. Moves between sites, of the spectators too, are taken to be faster than the step.", "known_errors": ["Against 15 barriers of small molecules on Ru, Rh, Ir and NiAl, derived from measurements (three are those of functionals that match molecular beams, one of them RPBE), the mean absolute error was 0.41 eV (46% of the mean size) in rev-vdW-DF2, 0.50 (55%) in r²SCAN+rVV10, 0.35 (39%) in optB88-vdW and 0.16 (18%) in RPBE. On average rev-vdW-DF2 put the 7 from the gas 0.56 eV (77%) too low, the 5 splittings on the surface 0.29 eV (31%) too low and the 3 recombinations 0.28 eV (22%) too high. In rev-vdW-DF2, 29 differences between them of over 0.2 eV (0.87 on average) were 58% off, and 86% had the right sign. So rev-vdW-DF2 missed our pass mark (0.2 eV and 25%, with differences under 50% off and 85% right in sign). RPBE met it. Trends between faces are barely tested. No measured case had a halogen, a precursor or a large ligand, or was on Mo or a silicide.", "In all 26 whole reactions that were checked against tabulated enthalpies (of metal halides, carbonyls and RuO₄), all four methods put the way from the gaseous precursor to the film too far uphill, by a mean 1.6 to 1.9 eV a molecule (47% to 57% of the mean size). Their spread doesn't show this error, and how it's shared among the steps is unknown.", "That check is of clean faces. Among spectators only two values were checked, water's binding among O on Ru and CO's barrier to burning among O on Rh (with 0.44 of a layer, against the measured 0.5), and the mean absolute error was 0.18 eV (20% of the mean size) in rev-vdW-DF2, 0.33 (37%) in r²SCAN+rVV10, 0.18 (21%) in optB88-vdW and 0.27 (30%) in RPBE. These are too few for a pass.", "A lower arrangement may exist. A fragment that is no step's reactant has seldom had such a start.", "Of 161 random states and tops on covered faces, a search twice as long from another seed found one lower by over 0.1 eV for 29 (18%), by 1.12 eV at most, and only a higher one for 25. It found one for 1 of the 2 that had none.", "In 14 random cases with no spin in the narrower cells, VASP's r²SCAN+rVV10 gave the saddles' heights over their two ends within 0.008 eV of this program's on average (1.0% of their mean size), and 0.04 eV at worst."], "outcome": "On the lowest proposed path DFT found no saddle, and its start relaxed straight to the products. The top is no stationary point: DFT relaxed it with its reacting coordinates held where PET-MAD's path was highest, and with springs on any other bond within the adsorbate that was about to part.", "top_above_the_reactants_eV": {"covered": {"rev-vdW-DF2": 0.58, "r²SCAN+rVV10": 0.69, "optB88-vdW": 0.57, "RPBE": 0.53, "range": "0.16 eV, 27% of their mean size (0.12 eV without RPBE)"}}, "top_above_the_free_molecule_eV": {"covered": {"rev-vdW-DF2": -4.46, "r²SCAN+rVV10": -5.04, "optB88-vdW": -4.61, "RPBE": -0.37, "range": "4.67 eV, 129% of their mean size (0.58 eV without RPBE)", "signs": "agree"}, "clean": {"rev-vdW-DF2": -5.96, "r²SCAN+rVV10": -6.57, "optB88-vdW": -5.92, "RPBE": -2.52}}, "entrance": "PET-MAD pressed the molecule through the layer onto the slab and lifted it off in several ways, and DFT relaxed only the highest point of the lowest one or two, with the height of its centre held and springs that keep its bonds from stretching far, which can raise it. A point whose layer then moved by over 0.8 Å is passed over, so the easiest way in may be lower. It lay 3.6 Å from the slab, and at -0.56 eV against the free molecule in rev-vdW-DF2. So no clear barrier over the gas was seen, but the potential may hide one further in. The layer moved by up to 0.3 Å in that relaxation, so a point further in may lie higher.", "rates": {"about": "By transition-state theory, at kT/h over the highest in free energy of the top and the two sides, with no tunnelling, diffusion or count of equivalent paths. Where two fragments meet, a constant is per site, and is to be multiplied by both coverages. The adsorbate's atoms vibrate harmonically on a rigid slab, with imaginary modes and those under 50 cm⁻¹ raised to that, which understates the entropy of what is loosely bound. They leave out the layer's own vibrations and the entropy of its arrangements. The products apart have no energy here, so no rise to them is counted.", "°C": [200, 300, 400], "forward": {"rev-vdW-DF2_zero_point_change_to_the_top_eV": -0.04, "rev-vdW-DF2_prefactor_over_the_top_at_300_°C_per_s": "5.7e+12", "log10_rate_constant_per_s": {"rev-vdW-DF2": [7.0, 8.0, 8.8], "r²SCAN+rVV10": [5.8, 7.1, 8.0], "optB88-vdW": [7.1, 8.1, 8.8], "RPBE": [7.5, 8.5, 9.1], "range": [1.7, 1.4, 1.1], "range_without_RPBE": [1.3, 1.0, 0.8]}}, "from_the_gas": {"about": "Of an ideal gas that is trapped at every collision, and then either leaves or takes this step, on 15 sites a nm². It assumes a free way to where the path begins, which may be a ready hole in the layer, so the real chance may be orders of magnitude lower.", "collisions_per_site_and_s_at_10_Pa": [4500.0, 4100.0, 3700.0], "log10_chance_per_collision_if_the_way_in_is_free": {"rev-vdW-DF2": [0.0, 0.0, 0.0], "r²SCAN+rVV10": [0.0, 0.0, 0.0], "optB88-vdW": [0.0, 0.0, 0.0], "RPBE": [-5.2, -6.0, -6.5], "range": [5.2, 6.0, 6.5], "range_without_RPBE": [0.0, 0.0, 0.0]}}}, "in_rev-vdW-DF2": {"apart": {"MoO2(acac)2*": "Mo to 4 Mo; C to 1 Mo (×2); C to 3 Mo; H to 1 Mo; O to 1 Mo; O to 3 Mo (×2)"}, "along_the_path": {"top": {"eV_against_the_top_on_the_structures_mesh": 0.0, "parting_Mo1–O29_Å": 2.93, "bonded": "Mo to 3 Mo; C to 1 Mo (×2); O to 3 Mo (×2); C to 2 Mo; O to 2 Mo (×2)"}, "after": {"eV_against_the_top_on_the_structures_mesh": -0.86, "parting_Mo1–O29_Å": 4.01, "bonded": "Mo to 4 Mo; C to 1 Mo (×2); O to 2 Mo (×3); C to 2 Mo; O to 3 Mo"}}, "at_the_top": {"bonds_to_the_slab_Å": {"Mo1–Mo(s)": [2.45, 2.88, 3.0], "C20–Mo(s)": [2.17], "O21–Mo(s)": [2.1, 2.23, 2.44], "C22–Mo(s)": [2.49, 2.5], "C24–Mo(s)": [2.31], "O29–Mo(s)": [2.14, 2.18], "O30–Mo(s)": [2.06, 2.13, 2.22], "O31–Mo(s)": [2.07, 2.17]}, "own_bonds_Å": {"C2–C6": 1.5, "Mo1–O7": 2.03, "C6–O7": 1.29, "C6–C8": 1.41, "C8–C10": 1.4, "C10–C11": 1.5, "Mo1–O15": 2.06, "C10–O15": 1.3, "C16–C20": 1.5, "C20–O21": 1.4, "C20–C22": 1.46, "C22–C24": 1.47, "C24–C25": 1.51, "C24–O29": 1.42, "Mo1–O30": 2.2, "Mo1–O31": 1.97}, "bader_charge_e": -3.31, "bader_charges_e": {"Mo1": 1.41, "C2": 0.02, "C6": 0.71, "O7": -1.13, "C8": -0.05, "C10": 0.71, "C11": 0.02, "O15": -1.14, "C16": 0.04, "C20": 0.3, "O21": -1.09, "C22": -0.22, "C24": 0.27, "C25": 0.03, "O29": -1.08, "O30": -1.11, "O31": -1.08}, "work_function_eV": {"the_layer_alone": 3.22, "with_it": 2.93}, "wavenumbers_cm-1": "12i 49 58 76 97 117 121 138 141 149 156 166 174 181 193 220 231 246 255 259 266 276 282 287 305 317 348 358 370 390 398 409 431 446 492 497 503 508 535 559 624 629 645 754 766 784 850 907 926 927 976 993 995 1003 1006 1007 1010 1053 1134 1166 1174 1214 1266 1329 1336 1343 1345 1360 1369 1403 1405 1413 1416 1417 1421 1428 1436 1474 1511 2885 2890 2930 2939 2944 2956 2992 2994 2996 3006 3024 3039 3040 3101", "to_the_nearest_spectators_Å": ["O31–H(l) 2.15", "H23–H(l) 2.16", "O7–H(l) 2.34"], "structure_Å": "Mo1 0.00 0.00 1.99; C2 2.61 -1.71 5.03; H3 1.94 -2.52 5.37; H4 3.17 -1.33 5.90; H5 3.32 -2.15 4.31; C6 1.80 -0.63 4.37; O7 1.38 -0.89 3.18; C8 1.48 0.55 5.06; H9 1.96 0.73 6.02; C10 0.54 1.49 4.61; C11 0.24 2.73 5.40; H12 0.48 3.61 4.78; H13 -0.83 2.77 5.63; H14 0.82 2.78 6.33; O15 -0.15 1.36 3.52; C16 5.31 -0.23 3.15; H17 6.27 0.27 3.34; H18 5.52 -1.28 2.86; H19 4.73 -0.23 4.09; C20 4.57 0.46 2.04; O21 3.52 -0.26 1.48; C22 4.43 1.91 2.03; H23 5.23 2.39 2.61; C24 3.23 2.76 1.97; C25 3.07 3.74 3.10; H26 2.84 3.21 4.04; H27 3.99 4.32 3.25; H28 2.25 4.45 2.88; O29 2.00 2.12 1.65; O30 -1.48 1.44 1.24; O31 -0.65 -1.81 1.59; Mo(s) 0.55 -1.92 -0.09; Mo(s) -0.32 0.76 -0.32; Mo(s) 2.22 0.63 0.08; Mo(s) 5.17 0.72 -0.02; Mo(s) 3.31 -1.88 -0.05; Mo(s) 4.22 3.28 -0.05; Mo(s) 1.49 3.24 -0.10; Mo(s) -3.03 0.68 -0.02; Mo(s) -1.28 3.26 -0.04; Mo(s) -2.16 -1.89 0.03; H(l) -2.65 -1.55 2.35; H(l) 7.22 2.98 2.05; H(l) 1.24 -3.22 3.03"}}, "doubts": ["Some of these results are doubtful; see the notes after them."], "notes_on_the_results": {"doubts": ["In rev-vdW-DF2 1 of 4 starts of MoO2(acac)2* on the clean face didn't stay as they were. The lowest of those became MoO(acac)2* + O*, 0.04 eV below the given state, which may be short-lived."]}, "run_times": ["a search for a fragment's layers with the learned potential PET-MAD (233 atoms): 8,988 s on 16 vCPUs (AMD EPYC).", "anneals by molecular dynamics, and relaxations with a learned potential, and not DFT (142 atoms): 58 s on one shared H100.", "relaxations with a learned potential, and not DFT (142 atoms): 1 s on one shared H100.", "rev-vdW-DF2 relaxation of a slab in our DFT code, 4 runs (142 atoms): 191 to 238 s each on 16 vCPUs (AMD EPYC).", "rev-vdW-DF2 single point on a slab in our DFT code, with a search for lower electronic states, 2 runs (142 atoms): 90 to 806 s each on 16 vCPUs (AMD EPYC).", "a search for a fragment's poses with the learned potential PET-MAD (131 atoms): 2,301 s on 16 vCPUs (AMD EPYC).", "a search for a step's saddles with the learned potential PET-MAD, 3 runs (131 to 173 atoms): 2,277 to 6,067 s each on 16 vCPUs (AMD EPYC, Intel Xeon).", "a search for a fragment's poses among spectators with the learned potential PET-MAD (173 atoms): 3,095 s on 16 vCPUs (AMD EPYC).", "rev-vdW-DF2 search for a saddle and its ends in our DFT code, with the learned potential PET-MAD choosing the steps, 2 runs (173 atoms): 2,681 to 7,237 s each on 16 vCPUs (AMD EPYC, Intel Xeon).", "a run of our DFT code that needed more memory, 2 runs (142 to 173 atoms): 326 to 438 s each on 16 vCPUs (AMD EPYC, Intel Xeon).", "rev-vdW-DF2 single point on a slab in our DFT code, with a search for lower electronic states, 2 runs (142 to 173 atoms): 350 to 542 s each on 32 vCPUs (AMD EPYC).", "r²SCAN+rVV10 single point on a slab in our DFT code, with a search for lower electronic states, 2 runs (142 to 173 atoms): 502 to 535 s each on 16 vCPUs (AMD EPYC).", "optB88-vdW single point on a slab in our DFT code, with a search for lower electronic states, 2 runs (142 to 173 atoms): 171 to 176 s each on 16 vCPUs (AMD EPYC).", "RPBE single point on a slab in our DFT code, with a search for lower electronic states, 2 runs (142 to 173 atoms): 120 to 164 s each on 16 vCPUs (AMD EPYC, Intel Xeon).", "rev-vdW-DF2 force constants of an adsorbate by finite differences in our DFT code, 6 runs (173 atoms): 1,619 to 3,177 s each on 16 vCPUs (AMD EPYC, Intel Xeon)."]}